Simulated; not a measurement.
{"series": "Selective deposition: a molecule's loss from a layer of aniline on each surface, by heat", "what_changes": "the surface", "about": "These values are gathered from the members' own records, and the series may have further members that aren't given here. A pair of members is compared in the methods that have both. The methods disagree on it if two put it in opposite orders, each by more than any stated margin, and it's otherwise too close to tell if one is within that margin. Signs are counted likewise. A percentage is null where the mean size is within the margin. Agreement between methods doesn't show that they're right.", "quantities": [{"quantity": "the energy of the fastest reaction's top, from the reactants, in eV", "methods_and_checks": ["Each member is the first loss from one small, full layer, of a molecule from its better-held half (or of the nearest pairs, for a disulfide). A molecule's going back as it came is left out of the losses by heat. Which sorts were searched depends on what lies near those molecules, such as a proton of the face's, so a difference between members may be their packings' doing. A lower path, or another reaction altogether, may exist. Plane-wave PAW DFT on slabs in the DFT code. Learned potentials proposed the structures, r²SCAN+rVV10 converged them, and any other method is a single point on those. Energies have no zero-point terms. The fastest of the searched reactions is taken for each member, by transition-state theory at 250 °C and 10 Pa, so its sort can change along the series. No rate can exceed the gas's collisions with a site. A star marks what is bound to the surface, and an amorphous face is one small patch, whose sites may not be typical. A product can fall back until its by-product leaves, or until a further step uses it up, which is assumed to take a second. An H atom that splits off an arriving molecule on a metal is assumed not to return. This method's transition states missed our check against measurements: r²SCAN+rVV10 put 18 of 19, mostly of small molecules on silicon and metals, lower against the gas than experiments do, and was off by 0.38 eV on average (76% of their mean size, or 3.7 decades in a rate at 250 °C), and rev-vdW-DF2 by 0.30 eV (59%). A second check judged r²SCAN+rVV10's mean errors by pass marks that we fixed beforehand. Its measurements are mostly of small molecules, and its desorptions mostly of weakly bound ones, near 200 K. The 55 free-energy barriers to desorption from metals were 22% off, mostly too high, which passes, but is no better than guessing one value for all (rev-vdW-DF2 was 30% off, mostly too low, and misses). Without Au and Ag r²SCAN+rVV10's error is 32%, which would miss. The 31 on bare oxides and graphite were 18% off, which passes (rev-vdW-DF2 was 29% off, and misses). The 20 prefactors of desorption were 1.5 decades off, mostly too high, which only just passes, but is no better than guessing one value for all. The 16 free-energy barriers to a first reaction on metals were 26% off, mostly too low, which misses (rev-vdW-DF2 was 26% off, mostly too low, and misses). The 14 free-energy barriers to a layer's decomposition on metals were 51% off, mostly too high, which misses, and is no better than guessing one value for all (rev-vdW-DF2 was 50% off, and misses). The worst was four times too high, in a perfect layer that left its fragments no free site, and 3 more layers gave no value. The 10 chances that a precursor reacts at a collision were 4.2 decades off, too high in 8, which misses, and is no better than guessing one value for all (rev-vdW-DF2 was 4.0 decades off, too high in 8, and misses). About half of those references are our estimates from the dose that saturates a face, whereas the calculation is for its best site. The 12 chances that H₂ or CH₄ reacts at a collision with a metal were 1.6 decades off, too high in 12, which passes (rev-vdW-DF2 was 1.0 decades off, too high in 10, and passes). The 43 full layers' densities were 27% off, which misses. On metals the outcome was right for 42 of 43 molecules that react on heating, and 18 of 27 that leave whole, which misses. Another 5 of its slowest cases hadn't ended. No rate was checked for a precursor of Mo, Ru or Hf, on a native oxide, or for any precursor on a layer. These are calculated steps on ideal slabs, and no forecast of whether or where a film grows, even where the methods agree. A rule that we built on such steps called 22 of 50 published cases of selective deposition rightly (44%), where always saying “no selectivity” gets 25."], "members": [{"member": "Cu₂O(100) with 5.6 bridging OH per nm² (a model of copper's native oxide)", "note": "C₆H₆N* + H* → aniline. A stretch of its way has no located saddle, and a higher one may lie there. In r²SCAN+rVV10 its products lie 1.75 eV above that top, which can matter more to its rate. The step C₆H₆N* + H* → aniline uses up a cell's 2 remaining acidic H, so by itself it can take at most 2 of its 6 molecules, and only thins the layer.", "r²SCAN+rVV10": 1.44, "rev-vdW-DF2": 1.34, "optB88-vdW": 1.39, "HSE06-D3(BJ)": 2.06}, {"member": "aminated monoclinic HfO₂(001), with 3.8 bridging NH₂ and 3.8 bridging OH per nm²", "note": "C₆H₆N* + H* → aniline. In r²SCAN+rVV10 its products lie 0.86 eV above that top, which can matter more to its rate.", "r²SCAN+rVV10": 0.87, "rev-vdW-DF2": 0.77, "optB88-vdW": 0.76, "HSE06-D3(BJ)": 0.9, "ωB97M-V": 0.93}, {"member": "amorphous Al₂O₃ with 7.2 OH per nm²", "note": "C₆H₆N* + H* → aniline. In r²SCAN+rVV10 its products lie 0.90 eV above that top, which can matter more to its rate. The layer is crowded, in that its weakest molecule gains 0.3 eV less than a lone one in r²SCAN+rVV10. Any one molecule's loss can relieve that, so a fast loss may only thin the layer.", "r²SCAN+rVV10": 0.21, "rev-vdW-DF2": 0.16, "optB88-vdW": 0.16, "HSE06-D3(BJ)": 0.21, "ωB97M-V": 0.24}, {"member": "amorphous HfO₂ with 6.7 OH per nm²", "note": "C₆H₆N* + H* → aniline. A stretch of its way has no located saddle, and a higher one may lie there. Its top has no imaginary vibration among the atoms that were moved, so it's very flat, or needs more of the face to move. In r²SCAN+rVV10 its products lie 0.44 eV above that top, which can matter more to its rate. The layer is crowded, in that its weakest molecule gains 0.5 eV less than a lone one in r²SCAN+rVV10. Any one molecule's loss can relieve that, so a fast loss may only thin the layer.", "r²SCAN+rVV10": 0.67, "rev-vdW-DF2": 0.63, "optB88-vdW": 0.62, "HSE06-D3(BJ)": 0.66, "ωB97M-V": 0.67}, {"member": "amorphous InGaZnO₄ with 6.9 OH per nm²", "note": "C₆H₆N* + H* → aniline. The layer is crowded, in that its weakest molecule gains 0.5 eV less than a lone one in r²SCAN+rVV10. Any one molecule's loss can relieve that, so a fast loss may only thin the layer.", "r²SCAN+rVV10": 1.51, "rev-vdW-DF2": 1.45, "optB88-vdW": 1.52, "HSE06-D3(BJ)": 1.6}, {"member": "amorphous MoO₃ with 4.1 OH per nm² (a model of molybdenum's native oxide)", "note": "C₆H₆N* + H* → aniline. Its top is no saddle, but a structure on the way that stands in for one, so it's rough. D3's coefficients for Mo switch near these structures, by a step of about 0.18 eV for each such atom, so HSE06-D3(BJ)'s values are less sure. The step C₆H₆N* + H* → aniline uses up a cell's 2 remaining acidic H, so by itself it can take at most 2 of its 4 molecules, and only thins the layer.", "r²SCAN+rVV10": 0.69, "rev-vdW-DF2": 0.6, "optB88-vdW": 0.66, "HSE06-D3(BJ)": 0.93}, {"member": "amorphous TiO₂ with 4.1 OH per nm²", "note": "C₆H₆N* + H* → aniline. In r²SCAN+rVV10 its products lie 0.59 eV above that top, which can matter more to its rate. The step C₆H₆N* + H* → aniline uses up a cell's 2 remaining acidic H, so by itself it can take at most 2 of its 4 molecules, and only thins the layer. The layer is crowded, in that its weakest molecule gains 0.3 eV less than a lone one in r²SCAN+rVV10. Any one molecule's loss can relieve that, so a fast loss may only thin the layer.", "r²SCAN+rVV10": 0.55, "rev-vdW-DF2": 0.5, "optB88-vdW": 0.49, "HSE06-D3(BJ)": 0.6}, {"member": "hydroxylated hexagonal La₂O₃(0001), with 10.0 OH per nm²", "note": "C₆H₆N* + H* → aniline. Bonds other than its own changed too, and the energies include that. In r²SCAN+rVV10 its products lie 0.68 eV above that top, which can matter more to its rate. The layer is crowded, in that its weakest molecule gains 0.5 eV less than a lone one in r²SCAN+rVV10. Any one molecule's loss can relieve that, so a fast loss may only thin the layer.", "r²SCAN+rVV10": 0.76, "rev-vdW-DF2": 0.69, "optB88-vdW": 0.71, "HSE06-D3(BJ)": 0.87, "ωB97M-V": 0.91}, {"member": "hydroxylated monoclinic ZrO₂(-111), with 4.5 bridging OH per nm²", "note": "C₆H₆N* + H* → aniline. In r²SCAN+rVV10 its products lie 1.29 eV above that top, which can matter more to its rate.", "r²SCAN+rVV10": 0.33, "rev-vdW-DF2": 0.27, "optB88-vdW": 0.29, "HSE06-D3(BJ)": 0.33, "ωB97M-V": 0.44}, {"member": "hydroxylated wurtzite ZnO(0001), with 5.6 bridging OH per nm²", "note": "C₆H₆N* + H* → aniline. A stretch of its way has no located saddle, and a higher one may lie there. In r²SCAN+rVV10 its products lie 0.22 eV above that top, which can matter more to its rate. Its cell is the wider one. The step C₆H₆N* + H* → aniline uses up a cell's 1 remaining acidic H, so by itself it can take at most 1 of its 7 molecules, and only thins the layer. The layer is crowded, in that its weakest molecule gains 0.6 eV less than a lone one in r²SCAN+rVV10. Any one molecule's loss can relieve that, so a fast loss may only thin the layer.", "r²SCAN+rVV10": 1.29, "rev-vdW-DF2": 1.08, "optB88-vdW": 1.12, "HSE06-D3(BJ)": 1.29}, {"member": "wurtzite CoO(0001) with 5.7 bridging OH per nm² (a model of cobalt's native oxide)", "note": "C₆H₆N* + H* → aniline. In r²SCAN+rVV10 its products lie 1.10 eV above that top, which can matter more to its rate. On the cobalt oxide, rev-vdW-DF2 and optB88-vdW nearly close the slab's gap (to 0.1 and 0.2 eV, against 0.9 in r²SCAN+rVV10 and 2.6 in HSE06-D3(BJ)), so their values there deserve less trust. For two layers' loss by heat they put the products 0.4 to 1.1 eV (18 to 36%) below r²SCAN+rVV10's, where HSE06-D3(BJ) put them 0.3 eV above.", "r²SCAN+rVV10": 0.87, "rev-vdW-DF2": 0.74, "optB88-vdW": 0.79, "HSE06-D3(BJ)": 0.9}], "agreement": {"margin": 0.03, "all methods": {"on_each_member's_sign": {"agree": 11, "disagree": 0}, "on_each_pair's_order": {"agree": 47, "disagree": 2, "too_close_to_tell": 6}}, "rev-vdW-DF2 against r²SCAN+rVV10": {"on_each_member's_sign": {"agree": 11, "disagree": 0}, "on_each_pair's_order": {"agree": 53, "disagree": 0, "too_close_to_tell": 2}, "mean_difference": -0.0873, "mean_absolute_difference_as_percent_of_the_mean_size": 10.4, "mean_absolute_difference_in_changes_between_members_as_percent_of_their_mean_size": 10.4}, "optB88-vdW against r²SCAN+rVV10": {"on_each_member's_sign": {"agree": 11, "disagree": 0}, "on_each_pair's_order": {"agree": 53, "disagree": 0, "too_close_to_tell": 2}, "mean_difference": -0.0618, "mean_absolute_difference_as_percent_of_the_mean_size": 7.6, "mean_absolute_difference_in_changes_between_members_as_percent_of_their_mean_size": 9.9}, "HSE06-D3(BJ) against r²SCAN+rVV10": {"on_each_member's_sign": {"agree": 11, "disagree": 0}, "on_each_pair's_order": {"agree": 47, "disagree": 2, "too_close_to_tell": 6}, "mean_difference": 0.105, "mean_absolute_difference_as_percent_of_the_mean_size": 12.8, "mean_absolute_difference_in_changes_between_members_as_percent_of_their_mean_size": 33.8}, "ωB97M-V against r²SCAN+rVV10": {"on_each_member's_sign": {"agree": 5, "disagree": 0}, "on_each_pair's_order": {"agree": 9, "disagree": 0, "too_close_to_tell": 1}, "mean_difference": 0.07, "mean_absolute_difference_as_percent_of_the_mean_size": 12.3, "mean_absolute_difference_in_changes_between_members_as_percent_of_their_mean_size": 21.7}}}, {"quantity": "the fastest reaction's effective free-energy barrier G at 250 °C, in eV, such that its rate for a site is (kT/h) exp(−G/kT)", "methods_and_checks": ["Each member is the first loss from one small, full layer, of a molecule from its better-held half (or of the nearest pairs, for a disulfide). A molecule's going back as it came is left out of the losses by heat. Which sorts were searched depends on what lies near those molecules, such as a proton of the face's, so a difference between members may be their packings' doing. A lower path, or another reaction altogether, may exist. Plane-wave PAW DFT on slabs in the DFT code. Learned potentials proposed the structures, r²SCAN+rVV10 converged them, and any other method is a single point on those. Energies have no zero-point terms. The fastest of the searched reactions is taken for each member, by transition-state theory at 250 °C and 10 Pa, so its sort can change along the series. No rate can exceed the gas's collisions with a site. A star marks what is bound to the surface, and an amorphous face is one small patch, whose sites may not be typical. A product can fall back until its by-product leaves, or until a further step uses it up, which is assumed to take a second. An H atom that splits off an arriving molecule on a metal is assumed not to return. This method's transition states missed our check against measurements: r²SCAN+rVV10 put 18 of 19, mostly of small molecules on silicon and metals, lower against the gas than experiments do, and was off by 0.38 eV on average (76% of their mean size, or 3.7 decades in a rate at 250 °C), and rev-vdW-DF2 by 0.30 eV (59%). A second check judged r²SCAN+rVV10's mean errors by pass marks that we fixed beforehand. Its measurements are mostly of small molecules, and its desorptions mostly of weakly bound ones, near 200 K. The 55 free-energy barriers to desorption from metals were 22% off, mostly too high, which passes, but is no better than guessing one value for all (rev-vdW-DF2 was 30% off, mostly too low, and misses). Without Au and Ag r²SCAN+rVV10's error is 32%, which would miss. The 31 on bare oxides and graphite were 18% off, which passes (rev-vdW-DF2 was 29% off, and misses). The 20 prefactors of desorption were 1.5 decades off, mostly too high, which only just passes, but is no better than guessing one value for all. The 16 free-energy barriers to a first reaction on metals were 26% off, mostly too low, which misses (rev-vdW-DF2 was 26% off, mostly too low, and misses). The 14 free-energy barriers to a layer's decomposition on metals were 51% off, mostly too high, which misses, and is no better than guessing one value for all (rev-vdW-DF2 was 50% off, and misses). The worst was four times too high, in a perfect layer that left its fragments no free site, and 3 more layers gave no value. The 10 chances that a precursor reacts at a collision were 4.2 decades off, too high in 8, which misses, and is no better than guessing one value for all (rev-vdW-DF2 was 4.0 decades off, too high in 8, and misses). About half of those references are our estimates from the dose that saturates a face, whereas the calculation is for its best site. The 12 chances that H₂ or CH₄ reacts at a collision with a metal were 1.6 decades off, too high in 12, which passes (rev-vdW-DF2 was 1.0 decades off, too high in 10, and passes). The 43 full layers' densities were 27% off, which misses. On metals the outcome was right for 42 of 43 molecules that react on heating, and 18 of 27 that leave whole, which misses. Another 5 of its slowest cases hadn't ended. No rate was checked for a precursor of Mo, Ru or Hf, on a native oxide, or for any precursor on a layer. These are calculated steps on ideal slabs, and no forecast of whether or where a film grows, even where the methods agree. A rule that we built on such steps called 22 of 50 published cases of selective deposition rightly (44%), where always saying “no selectivity” gets 25."], "members": [{"member": "Cu₂O(100) with 5.6 bridging OH per nm² (a model of copper's native oxide)", "note": "C₆H₆N* + H* → aniline. A stretch of its way has no located saddle, and a higher one may lie there. In r²SCAN+rVV10 its products lie 1.75 eV above that top, which can matter more to its rate. In r²SCAN+rVV10 that rate is 10^-11.4 s⁻¹. The step C₆H₆N* + H* → aniline uses up a cell's 2 remaining acidic H, so by itself it can take at most 2 of its 6 molecules, and only thins the layer.", "r²SCAN+rVV10": 2.54, "rev-vdW-DF2": 2.23, "optB88-vdW": 2.51, "HSE06-D3(BJ)": 3.42}, {"member": "aminated monoclinic HfO₂(001), with 3.8 bridging NH₂ and 3.8 bridging OH per nm²", "note": "C₆H₆N* + H* → aniline. In r²SCAN+rVV10 its products lie 0.86 eV above that top, which can matter more to its rate. In r²SCAN+rVV10 that rate is 10^2.3 s⁻¹.", "r²SCAN+rVV10": 1.11, "rev-vdW-DF2": 0.87, "optB88-vdW": 1.14, "HSE06-D3(BJ)": 1.25, "ωB97M-V": 1.24}, {"member": "amorphous Al₂O₃ with 7.2 OH per nm²", "note": "C₆H₆N* + H* → aniline. In r²SCAN+rVV10 its products lie 0.90 eV above that top, which can matter more to its rate. In r²SCAN+rVV10 that rate is 10^4.2 s⁻¹. The layer is crowded, in that its weakest molecule gains 0.3 eV less than a lone one in r²SCAN+rVV10. Any one molecule's loss can relieve that, so a fast loss may only thin the layer.", "r²SCAN+rVV10": 0.91, "rev-vdW-DF2": 0.79, "optB88-vdW": 1.1, "HSE06-D3(BJ)": 0.95, "ωB97M-V": 1.13}, {"member": "amorphous HfO₂ with 6.7 OH per nm²", "note": "C₆H₆N* + H* → aniline. A stretch of its way has no located saddle, and a higher one may lie there. Its top has no imaginary vibration among the atoms that were moved, so it's very flat, or needs more of the face to move. In r²SCAN+rVV10 its products lie 0.44 eV above that top, which can matter more to its rate. In r²SCAN+rVV10 that rate is 10^4.8 s⁻¹. The layer is crowded, in that its weakest molecule gains 0.5 eV less than a lone one in r²SCAN+rVV10. Any one molecule's loss can relieve that, so a fast loss may only thin the layer.", "r²SCAN+rVV10": 0.85, "rev-vdW-DF2": 0.66, "optB88-vdW": 0.92, "HSE06-D3(BJ)": 0.98, "ωB97M-V": 0.97}, {"member": "amorphous InGaZnO₄ with 6.9 OH per nm²", "note": "C₆H₆N* + H* → aniline. In r²SCAN+rVV10 that rate is 10^-0.2 s⁻¹. The layer is crowded, in that its weakest molecule gains 0.5 eV less than a lone one in r²SCAN+rVV10. Any one molecule's loss can relieve that, so a fast loss may only thin the layer.", "r²SCAN+rVV10": 1.37, "rev-vdW-DF2": 1.32, "optB88-vdW": 1.38, "HSE06-D3(BJ)": 1.46}, {"member": "amorphous MoO₃ with 4.1 OH per nm² (a model of molybdenum's native oxide)", "note": "C₆H₆N* + H* → aniline. Its top is no saddle, but a structure on the way that stands in for one, so it's rough. In r²SCAN+rVV10 that rate is 10^6.9 s⁻¹. D3's coefficients for Mo switch near these structures, by a step of about 0.18 eV for each such atom, so HSE06-D3(BJ)'s values are less sure. The step C₆H₆N* + H* → aniline uses up a cell's 2 remaining acidic H, so by itself it can take at most 2 of its 4 molecules, and only thins the layer.", "r²SCAN+rVV10": 0.64, "rev-vdW-DF2": 0.55, "optB88-vdW": 0.61, "HSE06-D3(BJ)": 0.87}, {"member": "amorphous TiO₂ with 4.1 OH per nm²", "note": "C₆H₆N* + H* → aniline. In r²SCAN+rVV10 its products lie 0.59 eV above that top, which can matter more to its rate. In r²SCAN+rVV10 that rate is 10^5.7 s⁻¹. The step C₆H₆N* + H* → aniline uses up a cell's 2 remaining acidic H, so by itself it can take at most 2 of its 4 molecules, and only thins the layer. The layer is crowded, in that its weakest molecule gains 0.3 eV less than a lone one in r²SCAN+rVV10. Any one molecule's loss can relieve that, so a fast loss may only thin the layer.", "r²SCAN+rVV10": 0.76, "rev-vdW-DF2": 0.55, "optB88-vdW": 0.81, "HSE06-D3(BJ)": 0.96}, {"member": "hydroxylated hexagonal La₂O₃(0001), with 10.0 OH per nm²", "note": "C₆H₆N* + H* → aniline. Bonds other than its own changed too, and the energies include that. In r²SCAN+rVV10 its products lie 0.68 eV above that top, which can matter more to its rate. In r²SCAN+rVV10 that rate is 10^5.0 s⁻¹. The layer is crowded, in that its weakest molecule gains 0.5 eV less than a lone one in r²SCAN+rVV10. Any one molecule's loss can relieve that, so a fast loss may only thin the layer.", "r²SCAN+rVV10": 0.84, "rev-vdW-DF2": 0.61, "optB88-vdW": 0.85, "HSE06-D3(BJ)": 0.99, "ωB97M-V": 1.1}, {"member": "hydroxylated monoclinic ZrO₂(-111), with 4.5 bridging OH per nm²", "note": "C₆H₆N* + H* → aniline. In r²SCAN+rVV10 its products lie 1.29 eV above that top, which can matter more to its rate. In r²SCAN+rVV10 that rate is 10^2.4 s⁻¹.", "r²SCAN+rVV10": 1.11, "rev-vdW-DF2": 0.9, "optB88-vdW": 1.14, "HSE06-D3(BJ)": 1.29, "ωB97M-V": 1.25}, {"member": "hydroxylated wurtzite ZnO(0001), with 5.6 bridging OH per nm²", "note": "C₆H₆N* + H* → aniline. A stretch of its way has no located saddle, and a higher one may lie there. In r²SCAN+rVV10 its products lie 0.22 eV above that top, which can matter more to its rate. In r²SCAN+rVV10 that rate is 10^2.0 s⁻¹. Its cell is the wider one. The step C₆H₆N* + H* → aniline uses up a cell's 1 remaining acidic H, so by itself it can take at most 1 of its 7 molecules, and only thins the layer. The layer is crowded, in that its weakest molecule gains 0.6 eV less than a lone one in r²SCAN+rVV10. Any one molecule's loss can relieve that, so a fast loss may only thin the layer.", "r²SCAN+rVV10": 1.15, "rev-vdW-DF2": 0.94, "optB88-vdW": 0.98, "HSE06-D3(BJ)": 1.15}, {"member": "wurtzite CoO(0001) with 5.7 bridging OH per nm² (a model of cobalt's native oxide)", "note": "C₆H₆N* + H* → aniline. In r²SCAN+rVV10 its products lie 1.10 eV above that top, which can matter more to its rate. In r²SCAN+rVV10 that rate is 10^-0.4 s⁻¹. On the cobalt oxide, rev-vdW-DF2 and optB88-vdW nearly close the slab's gap (to 0.1 and 0.2 eV, against 0.9 in r²SCAN+rVV10 and 2.6 in HSE06-D3(BJ)), so their values there deserve less trust. For two layers' loss by heat they put the products 0.4 to 1.1 eV (18 to 36%) below r²SCAN+rVV10's, where HSE06-D3(BJ) put them 0.3 eV above.", "r²SCAN+rVV10": 1.4, "rev-vdW-DF2": 0.73, "optB88-vdW": 1.04, "HSE06-D3(BJ)": 1.74}], "agreement": {"margin": 0.05, "all methods": {"on_each_member's_sign": {"agree": 11, "disagree": 0}, "on_each_pair's_order": {"agree": 37, "disagree": 8, "too_close_to_tell": 10}}, "rev-vdW-DF2 against r²SCAN+rVV10": {"on_each_member's_sign": {"agree": 11, "disagree": 0}, "on_each_pair's_order": {"agree": 45, "disagree": 4, "too_close_to_tell": 6}, "mean_difference": -0.23, "mean_absolute_difference_as_percent_of_the_mean_size": 20.0, "mean_absolute_difference_in_changes_between_members_as_percent_of_their_mean_size": 30.6}, "optB88-vdW against r²SCAN+rVV10": {"on_each_member's_sign": {"agree": 11, "disagree": 0}, "on_each_pair's_order": {"agree": 43, "disagree": 4, "too_close_to_tell": 8}, "mean_difference": -0.0182, "mean_absolute_difference_as_percent_of_the_mean_size": 7.7, "mean_absolute_difference_in_changes_between_members_as_percent_of_their_mean_size": 28.3}, "HSE06-D3(BJ) against r²SCAN+rVV10": {"on_each_member's_sign": {"agree": 11, "disagree": 0}, "on_each_pair's_order": {"agree": 45, "disagree": 0, "too_close_to_tell": 10}, "mean_difference": 0.216, "mean_absolute_difference_as_percent_of_the_mean_size": 18.8, "mean_absolute_difference_in_changes_between_members_as_percent_of_their_mean_size": 42.9}, "ωB97M-V against r²SCAN+rVV10": {"on_each_member's_sign": {"agree": 5, "disagree": 0}, "on_each_pair's_order": {"agree": 7, "disagree": 0, "too_close_to_tell": 3}, "mean_difference": 0.174, "mean_absolute_difference_as_percent_of_the_mean_size": 18.0, "mean_absolute_difference_in_changes_between_members_as_percent_of_their_mean_size": 46.2}}}]}